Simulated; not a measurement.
{"formula": "BaSe", "space_group": "Fm-3m", "property": "the optical frequencies, with the atoms that move in each", "method": {"name": "lattice dynamics at Γ, starting from the crystal as relaxed in PBE", "program": "our DFT code", "run_in": "PBE", "as_run": ["Our DFT code calculated the vibrations at Γ by perturbation theory in PBE, for the relaxed crystal."], "in_general": "The harmonic frequencies at the zone centre of the primitive cell are calculated in the ground state's own method and magnetic order, for a metal or an insulator. They leave out the longitudinal shift, anharmonicity and the rest of the zone, so they can't show that a crystal is stable. Against 15 or more crystals' measurements, r²SCAN's and HSE06's highest frequency was typically 2 or 3% off, more if soft. Our DFT code gives the force constants, or VASP the forces on displaced atoms, from which our own scripts take them. The scripts impose the crystal's symmetry and the acoustic sum rule, and find the modes."}, "notes": ["Our DFT code calculated the vibrations at Γ by perturbation theory in PBE, for the relaxed crystal."], "structure": {"cell": {"a": 6.657}, "sites": [["Ba", "4a", 0, 0, 0], ["Se", "4b", 0.5, 0.5, 0.5]], "relaxed_in": "PBE", "starting_structure": "a measured one from the Crystallography Open Database"}, "values": {"lowest_optical_vibration_at_Γ_in_cm⁻¹": 99, "highest_vibration_at_Γ_without_the_longitudinal_shift_in_cm⁻¹": 99}, "notes_on_the_results": {"notes": ["Optical vibrations at Γ in cm⁻¹: 99 (×3). Its kinetic energy is 63% Se and 37% Ba. In a polar crystal these are the transverse frequencies.", "Each element's frequency in cm⁻¹, if one of its atoms moved in every primitive cell, all in step, with the other atoms held, as a root mean square over sites and directions: Ba 60 and Se 79. The root mean square of all the frequencies at Γ, with the three acoustic ones as zero, is 70 cm⁻¹."]}, "run_times": {"this_calculation": ["Our DFT code, PBE DFPT Γ-point phonons with their ground state (2 atoms, 6×6×6 k-mesh): 4 s on 4 vCPUs (Intel Xeon)."]}}